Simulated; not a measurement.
{"formula": "Ni2Al2Se5", "space_group": "P-3m1", "property": "orbital make-up of the electronic states", "method": {"name": "r²SCAN+rVV10, with Löwdin's projections of the states", "program": "our DFT code", "known_error": "In our tests on 61 crystals, our DFT code and VASP agreed within 0.05 eV on a centre and 1 point on a share nine times in ten, but another choice of orbitals often changes a share by 10 to 60% of itself, and typically moves a centre by 0.1 eV, or by 0.3 for an early metal's d and 0.7 for a metal's p."}, "notes": ["Our DFT code projects the states on free atoms' orbitals, made orthogonal by Löwdin's method, and our own script averages over energy, so counts and shares are approximate.", "A shell's centre is the mean energy of the middle 80% of its filled states, over all its element's atoms, and its marks are the means around their 10% and 90% points. Its count includes its share of the bonds, so a formally empty shell has one too.", "Energies are from the valence-band top, and states are counted down to −12 eV, or −17 for Al 3p and Se 4p. A shell may have gaps between its marks, so its centre is a mean and needn't be a level. Weight in a distant band can pull a mark far out, and the centre too.", "The shares of the highest filled and the lowest empty state are means over any states that are degenerate with them. Those within 0.3 eV can differ, since a flatter band nearby can outweigh that state.", "The rest of the states lies in shells that aren't named, such as most elements' outer s, or in no orbital, as between the atoms. Most metals' empty p shells aren't projected on, so their neighbours' counts and shares take in part of that weight.", "These states are calculated without spin–orbit coupling, which would split Se 4p.", "The remaining notes are on the crystal's structure and ground state.", "r²SCAN's large moments can open a gap in a chalcogenide or pnictide of Fe, Co or Ni that is really a metal, as FeSe is, though a real gap may also be over twice as wide.", "r²SCAN+rVV10 can choose the wrong magnetic order, or give one to a crystal that really has none."], "structure": {"cell": {"a": 3.743, "c": 15.539}, "sites": [["Ni", "2d", "1/3", "2/3", 0.0943], ["Al", "2d", "1/3", "2/3", 0.6805], ["Se", "1a", 0, 0, 0], ["Se", "2d", "1/3", "2/3", 0.3914], ["Se", "2d", "1/3", "2/3", 0.8292]], "relaxed_in": "r²SCAN+rVV10", "starting_structure": "a calculated one from the Alexandria database"}, "values": {"filled_shells": {"Ni 3d": {"electrons_per_atom": 8.6, "centre_eV": -2.45, "lower_mark_eV": -4.4, "upper_mark_eV": -1.3}, "Al 3p": {"electrons_per_atom": 1.7, "centre_eV": null, "lower_mark_eV": null, "upper_mark_eV": -3.0}, "Se 4p": {"electrons_per_atom": 4.7, "centre_eV": -3.86, "lower_mark_eV": -6.4, "upper_mark_eV": -1.2}}, "shares_within_0.3_eV_of_the_valence_band_top_percent": {"Se 4p": 72, "Ni 3d": 23, "Al 3p": 2, "the rest": 3}, "shares_within_0.3_eV_of_the_conduction_band_bottom_percent": {"Ni 3d": 67, "Se 4p": 17, "Al 3p": 5, "the rest": 11}, "shares_of_the_highest_filled_state_percent": {"Se 4p": 73, "Ni 3d": 22, "Al 3p": 3, "the rest": 2}, "shares_of_the_lowest_empty_state_percent": {"Ni 3d": 73, "Se 4p": 12, "Al 3p": 4, "the rest": 11}}, "ground_state": {"method": "r²SCAN+rVV10", "program": "our DFT code", "energy_above_hull_meV_per_atom": 23, "magnetic_order": "antiferromagnetic"}, "notes_on_the_results": {"notes": ["Part of Al 3p lies far down, among the s bands, which pull its lower mark down to −14.7 eV, and can pull its centre too, which comes out at −7.35 eV, so neither is given as a value."]}, "run_times": {"this_property": ["Our DFT code, r²SCAN+rVV10 single point with density of states (9 atoms, 243 k-points, 1,156-point k-mesh for the density of states, spin-polarised): 48 s on 16 vCPUs (AMD EPYC)."]}}